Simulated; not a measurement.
{"property": "adsorption energy", "adsorbate": "SiMe3(NEt2)", "adsorbate_name": "(diethylamino)trimethylsilane", "adsorbate_formula": "C7H19NSi", "surface": "bare α-MoO₃(010)", "series": ["Adsorption of trimethylsilyl compounds, Me3SiX, on bare α-MoO₃(010), changing the group X", "Adsorption of SiMe3(NEt2) on bare oxides, changing the oxide"], "definition": "The energy of the slab with one adsorbate, less those of the relaxed clean slab and the free adsorbate, so that a negative one means binding. It has no zero-point, thermal or spin–orbit term.", "method": "Plane-wave PAW DFT, with a dipole correction and Gaussian smearing of 0.01 eV, extrapolated to none. r²SCAN+rVV10 relaxed the slabs at a cutoff of 570 eV with a shifted 2×2 mesh. rev-vdW-DF2, RPBE-D3 and HSE06-D3 are self-consistent single points on those structures, at 510 eV. D3 is the dftd3 library's, with zero damping for RPBE and Becke–Johnson damping for HSE06. The free adsorbate is in a box, at Γ, relaxed from a conformer that the learned potential OrbMol chose. The DFT code's cutoffs are the middle of a smooth edge, and its single points have its search for lower electronic states. Its runs with the adsorbate are spin-polarised, with a free moment. This state may have a partly filled band, so it and the clean slab also had single points with a shifted 4×4 mesh. Those lower its energy in r²SCAN+rVV10 by 0.05 eV (6% of the first value), and give the values here. The structures were relaxed on the first mesh, from which the levels, moments and other properties come too. The lowest few structures were ranked again on the denser mesh, which gives the other relaxed structures' energies.", "slab": "The slab was cut from the bulk crystal, with one double layer of octahedra, of which the lower Mo and two in three of their O are held. Its cell has 54 O and 18 Mo, and one adsorbate on one side, which is 0.77 per nm².", "search": "The learned potential PET-MAD with D3 and another learned potential proposed poses from 240 starts and 48 further moves. DFT took a few steps in 10 trials, and went on to relax 4. The search was for the whole molecule, and didn't look for its reactions, whose products may lie much lower. Starts were put in contact, so a barrier may lie between the gas and a structure here.", "known_errors": "Against 25 measured energies of small molecules on bare MgO, TiO₂ and ZnO, r²SCAN+rVV10 passed our check. It missed them by 0.12 eV on average (20% of their mean), always binding too strongly, and changes between like cases by 0.08 eV (23%). The other methods' errors in the energies were 9% in rev-vdW-DF2, 17% in RPBE-D3, 24% in HSE06-D3 and 19% in ωB97M-V. None of those adsorbates had Si, so this case counts as unchecked. In 76 adsorptions of molecules on silicon and, less often, its oxide and nitride, mostly weak ones, the mean differences from our values corrected to CCSD(T) were 8% (0.05 eV) for r²SCAN+rVV10, 10% for rev-vdW-DF2, 12% for ωB97M-V, 15% for RPBE-D3 and 17% for HSE06-D3. In 70 random cases, two searches that were at least as thorough as this one differed by over 0.05 eV in five (by up to 1.2 eV, or about 50%), and in a sixth only one of them found a minimum with the molecule whole. So a lower structure is missed in a few per cent or more. In 25 cases, 1.3 to 2 times the area moved the energy by 0.02 eV on average (1%), and 0.19 at most. In 27 cases on nine crystalline faces, a slab half as thick again moved it by 0.01 eV on average (1%) and 0.08 at most, but on rutile TiO₂(110) the thickness moved it by up to 0.3 eV (12%).", "notes": ["The face's indices are those of the setting Pbnm. The slab is one sheet, which is too thin for a step that removes Mo."], "doubts": ["Some of these results are doubtful; see the notes after them."], "adsorption_energy_eV": {"r²SCAN+rVV10": -0.94, "rev-vdW-DF2": -0.92, "RPBE-D3": -0.91, "HSE06-D3": null}, "why_null": {"HSE06-D3": "It was run only on the first mesh, which is too coarse for this state."}, "agreement": "The 3 functionals agree on the sign. They span 0.03 eV, or 3% of r²SCAN+rVV10's value.", "energy_from_the_free_adsorbate_on_the_first_mesh_which_is_too_coarse_eV": {"r²SCAN+rVV10": -0.88, "rev-vdW-DF2": -0.87, "RPBE-D3": -0.85, "HSE06-D3": -0.59}, "lower_product_from_another_start": {"about": "So in r²SCAN+rVV10 the whole adsorbate is at best metastable. The barrier to this wasn't calculated and may be high, and other products may lie lower.", "mesh": "This state may have a partly filled band, so it and the clean slab also had single points with a shifted 4×4 mesh. Those raise its energy in r²SCAN+rVV10 by 0.08 eV (3% of the first value), and give the values here.", "binding": "Its Si is bonded to 1 O of the surface. It has rearranged. Within the adsorbate 1 Si–C bond opened and 1 C–N bond formed.", "energy_from_the_same_zero_eV": {"r²SCAN+rVV10": -2.35, "rev-vdW-DF2": -2.36, "RPBE-D3": -1.95, "HSE06-D3": null}, "why_null": {"HSE06-D3": "It was run only on the first mesh, which is too coarse for this state."}, "the_same_on_the_first_mesh_which_is_too_coarse_eV": {"r²SCAN+rVV10": -2.43, "rev-vdW-DF2": -2.43, "RPBE-D3": -2.02, "HSE06-D3": -2.01}}, "log10_of_the_desorption_rate_per_s": {"about": "Only an estimate, which takes the binding energy for the barrier. Its prefactor of 1e16 per second is assumed, and could be off by two or three powers of ten. Each 0.1 eV of error in the energy is about another, and r²SCAN+rVV10 mostly binds too strongly, so the true rate is probably higher, and may lie outside the range. A reaction may come first.", "150 °C": {"r²SCAN+rVV10": 5, "range_over_the_functionals": [5, 5]}, "300 °C": {"r²SCAN+rVV10": 8, "range_over_the_functionals": [8, 8]}}, "in_r²SCAN+rVV10": {"geometry": {"about": "A bond here is a distance within 0.4 Å of the sum of two covalent radii, or 0.3 Å with H.", "binding": "No atom of it is within bonding distance of the surface, and it has no ordinary hydrogen bond.", "pair_that_comes_nearest_to_a_bond_ang": {"adsorbate H to surface O": 2.39}, "height_of_its_lowest_C_over_the_outermost_O_ang": 1.95, "its_most_changed_bonds_free_and_adsorbed_ang": {"Si–N": [[1.728, 1.779]], "Si–C": [[1.872, 1.854], [1.877, 1.863], [1.868, 1.874]]}, "largest_move_in_the_slab_but_for_H_ang": {"O": 0.1}, "shortest_distance_to_its_periodic_images_ang": 5.85}, "parts_of_the_energy_on_the_first_mesh_eV": {"straining_the_slab": 0.07, "straining_the_adsorbate": 0.11, "between_its_periodic_images_without_the_slab": -0.01, "joining_the_two_in_those_shapes": -1.05}, "rVV10's_term_within_the_whole_eV": -0.47, "bader_charges_e": {"net_on_the_adsorbate's_atoms": 0.56}, "dipole_of_the_free_adsorbate_debye": 0.35, "shift_of_the_vacuum_level_on_adsorption_eV": -1.62, "moments_muB": {"free_adsorbate": 0.0, "clean_slab": 0.0, "slab_with_the_adsorbate": 0.0, "of_which_on_the_adsorbate_by_hirshfeld": 0.52, "largest_on_an_atom_of_the_slab": {"Mo": -0.06}}, "structure": {"about": "In Å, from the slab's nearest atom, with z along the outward normal.", "cell_ang": [[11.036, 0.0, 0.0], [0.0, 11.71, 0.0], [0.0, 0.0, 27.0]], "adsorbate": ["Si 4.83 0.55 2.99", "C 5.54 -1.12 2.58", "H 5.35 -1.40 1.55", "H 5.13 -1.91 3.22", "H 6.62 -1.10 2.74", "C 5.52 1.92 1.96", "H 5.34 1.77 0.89", "H 5.11 2.90 2.22", "H 6.60 1.97 2.10", "C 5.11 0.91 4.81", "H 4.70 1.88 5.09", "H 6.18 0.92 5.02", "H 4.65 0.15 5.45", "C 2.01 -1.70 2.25", "C 2.30 -0.62 3.29", "N 3.06 0.49 2.76", "C 2.30 1.52 2.08", "C 1.83 2.62 3.04", "H 1.41 -2.49 2.70", "H 1.45 -1.28 1.41", "H 2.93 -2.13 1.87", "H 1.35 -0.23 3.69", "H 2.85 -1.06 4.13", "H 2.92 1.97 1.31", "H 1.44 1.06 1.59", "H 1.21 2.21 3.84", "H 2.68 3.14 3.48", "H 1.24 3.34 2.48"], "nearest_atoms_of_the_slab": ["O 0.00 0.00 0.00", "O 3.68 3.92 0.01", "O 3.76 -0.10 -0.02", "O 3.72 -3.90 0.00", "O 0.05 3.86 0.00", "O 7.39 -0.03 0.00", "O 7.41 3.89 0.01", "O 3.71 1.88 -1.82", "O 0.05 -3.91 0.01", "O 7.39 1.88 -1.87", "Mo 3.72 0.12 -1.68", "O 7.38 -3.91 0.01", "O 0.04 -2.02 -1.87", "O 5.55 -0.13 -2.22", "Mo 7.39 0.13 -1.66", "Mo 0.03 0.14 -1.67", "O 5.55 3.77 -2.19", "Mo 3.71 4.05 -1.66", "O 1.87 -0.13 -2.20", "O 0.04 1.88 -1.89", "O 3.71 -2.03 -1.91"]}}, "orbital_levels_from_the_vacuum_eV": {"about": "A thin slab's edges differ from a thick crystal's, and may be those of either face. An empty level within 1.2 eV of the vacuum is left out.", "r²SCAN+rVV10": {"clean_slab_over_the_whole_zone": {"highest_filled": -8.9, "lowest_empty": -6.58}, "free_adsorbate": {"highest_filled": -4.85}, "clean_slab_on_the_mesh": {"highest_filled": -9.01, "lowest_empty": -6.4}, "with_the_adsorbate_on_the_mesh": {"highest_filled": -4.97, "lowest_empty": -4.94, "shares_of_those_on_the_adsorbate": [0.43, 0.55]}}, "HSE06": {"clean_slab_over_the_whole_zone": {"highest_filled": -9.62, "lowest_empty": -6.35}, "free_adsorbate": {"highest_filled": -5.54}, "clean_slab_on_the_mesh": {"highest_filled": -9.74, "lowest_empty": -6.15}, "with_the_adsorbate_on_the_mesh": {"highest_filled": -5.04, "lowest_empty": -4.97, "shares_of_those_on_the_adsorbate": [0.49, 0.49]}}}, "notes_on_the_results": {"doubts": ["With the adsorbate the slab has little or no gap in r²SCAN+rVV10, so the energy may depend more than usual on the cell, the mesh and the functional.", "In the product from another start the highest filled level lies on the slab, and in HSE06 is 2.9 eV above that of the clean one, when both are counted from the vacuum on the slab's far side. That is close to the clean one's gap on the relaxations' mesh (3.6 eV), given that a transfer of charge also shifts the bands. So electrons have probably gone into the slab's conduction band. That energy may then depend more than usual on the coverage and the functional, and a self-trapped state, which could be lower, wasn't searched for."]}, "runs_below": "They are those on the slab with its adsorbate, and any that ran out of memory. The references' had like inputs, and are left out with their warnings. The first steps were stopped after six on purpose, which the DFT code can call a failure.", "run_times": ["relaxations with a learned potential, and not DFT (100 atoms): 54 s on one shared H100.", "search for poses with the learned potential PET-MAD-S 1.6.0 and D3 (100 atoms): 989 s on 16 vCPUs (Intel Xeon).", "r²SCAN+rVV10 first steps from several poses in the DFT code, 3 runs (100 atoms): 399 to 695 s each on 8 vCPUs (AMD EPYC).", "r²SCAN+rVV10 relaxation, 6 runs (100 atoms): 73 to 1,228 s each on 8 vCPUs (AMD EPYC, Intel Xeon).", "r²SCAN+rVV10 single point, 4 runs (100 atoms): 871 to 3,891 s each on 8 vCPUs (AMD EPYC, Intel Xeon).", "run in the DFT code that needed more memory, 3 runs: 519 to 1,329 s each on 8 vCPUs (AMD EPYC).", "r²SCAN+rVV10 single point, 2 runs (100 atoms): 287 to 1,002 s each on 16 vCPUs (AMD EPYC, Intel Xeon).", "rev-vdW-DF2 and RPBE single points, 2 runs (100 atoms): 181 to 1,077 s each on 8 vCPUs (Intel Xeon).", "run in the DFT code that needed more memory, 2 runs: 3,289 to 10,302 s each on 16 vCPUs (Intel Xeon).", "HSE06 single point (100 atoms): 1,267 s on 32 vCPUs (AMD EPYC).", "HSE06 single point (100 atoms): 610 s on 16 vCPUs (AMD EPYC).", "ωB97M-V single point (100 atoms): 3,274 s on 32 vCPUs (Intel Xeon).", "r²SCAN+rVV10 single point, 2 runs (100 atoms): 424 to 658 s each on 32 vCPUs (AMD EPYC, Intel Xeon).", "rev-vdW-DF2 single point (100 atoms): 202 s on 32 vCPUs (Intel Xeon).", "RPBE single point (100 atoms): 303 s on 32 vCPUs (AMD EPYC).", "rev-vdW-DF2 single point (100 atoms): 86 s on 16 vCPUs (AMD EPYC).", "RPBE single point (100 atoms): 72 s on 16 vCPUs (AMD EPYC)."]}